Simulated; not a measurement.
{"series": "A molecule breaks one of a surface atom's bonds (the proton's relay: none; the surface: α-cristobalite SiO₂(101) with 4.9 single silanols per nm²; the site: 1; the bond: to *O (a back bond); the atom's end groups: Cl₂; the atom's bonds to the solid: 2; the earlier steps: 1 × HCl)", "what_changes": "the etchant", "about": "These values are gathered from the members' own records, and the series may have further members that aren't given here. A pair of members is compared in the methods that have both. The methods disagree on it if two put it in opposite orders, each by more than any stated margin, and it's otherwise too close to tell if one is within that margin. Signs are counted likewise. A percentage is null where the mean size is within the margin. Agreement between methods doesn't show that they're right.", "quantities": [{"quantity": "the barrier from the lowest earlier minimum on the surface to the saddle, in eV", "methods_and_checks": ["Plane-wave PAW DFT on slabs in VASP 6.6.1, with no zero-point terms. A learned potential proposed the structures, r²SCAN+rVV10 converged them, and any other method is a single point on those. Where 17 saddles from the same search were set against experiments, mostly for small molecules on silicon and metals, r²SCAN+rVV10's energy from the gas was off by 0.38 eV on average (70% of their mean size), and too low in 16. Against seven measured activation energies of eliminations from silanes, halodisilanes and germanes in the gas, r²SCAN+rVV10 with zero-point terms was off by 0.18 eV on average (8%), and missed our mark on the changes between like reactions (0.28 eV off, or about 100% of their mean size). On those molecules ωB97M-V (7%) and CCSD(T) (5%) met our marks. The highest step of one atom's removal didn't predict the measured activation energies of eight whole etches of Si and SiO₂, and missed our mark. Three of those, all by halogens or their atoms, had a stage for which no path to a stable product was found, and the other five were off by 0.8 eV on average (about 80%). These checks, and any counts of repeated searches, are from calculations in our DFT code, another code. The quickest 26 of 28 steps that were searched afresh in both codes had the same sort of outcome, though in one a search found only a part of the path. Their r²SCAN+rVV10 barriers and other energies differed by a mean 0.018 eV (under 2%), and by at most 0.05 eV but for two reaction energies (0.13 and 0.28 eV), whose searches probably found different products. The other 2 weren't compared. RPBE has no dispersion term, so can put a state that dispersion binds, as it does a large adsorbed molecule, far too high. The methods' agreement is therefore also counted without it. A value “on a cluster” is a hybrid's on the slab, corrected to the named method on a cluster that is cut from it, and so isn't independent of that hybrid's."], "members": [{"member": "Cl₂", "note": "Its own record lists a doubt.", "r²SCAN+rVV10": 2.87, "CCSD(T) on a cluster": 3.44, "HSE06-D3(BJ)": 3.08, "rev-vdW-DF2": 2.62, "RPBE": 2.7, "ωB97M-V on a cluster": 3.42}, {"member": "HCl", "r²SCAN+rVV10": 1.81, "CCSD(T) on a cluster": 2.04, "HSE06-D3(BJ)": 1.81, "rev-vdW-DF2": 1.71, "RPBE": 1.85, "ωB97M-V on a cluster": 1.92}, {"member": "HF", "note": "Its own record lists a doubt.", "r²SCAN+rVV10": 1.71, "CCSD(T) on a cluster": 1.9, "HSE06-D3(BJ)": 1.77, "rev-vdW-DF2": 1.62, "RPBE": 1.75, "ωB97M-V on a cluster": 1.78}], "agreement": {"margin": 0.03, "all methods but CCSD(T) on a cluster and RPBE and ωB97M-V on a cluster": {"on_each_member's_sign": {"agree": 3, "disagree": 0}, "on_each_pair's_order": {"agree": 3, "disagree": 0}}, "all methods": {"on_each_member's_sign": {"agree": 3, "disagree": 0}, "on_each_pair's_order": {"agree": 3, "disagree": 0}}, "HSE06-D3(BJ) against r²SCAN+rVV10": {"on_each_member's_sign": {"agree": 3, "disagree": 0}, "on_each_pair's_order": {"agree": 3, "disagree": 0}, "mean_difference": 0.09, "mean_absolute_difference_as_percent_of_the_mean_size": 4.2, "mean_absolute_difference_in_changes_between_members_as_percent_of_their_mean_size": 18.1}, "rev-vdW-DF2 against r²SCAN+rVV10": {"on_each_member's_sign": {"agree": 3, "disagree": 0}, "on_each_pair's_order": {"agree": 3, "disagree": 0}, "mean_difference": -0.147, "mean_absolute_difference_as_percent_of_the_mean_size": 6.9, "mean_absolute_difference_in_changes_between_members_as_percent_of_their_mean_size": 13.8}, "CCSD(T) on a cluster against r²SCAN+rVV10": {"on_each_member's_sign": {"agree": 3, "disagree": 0}, "on_each_pair's_order": {"agree": 3, "disagree": 0}, "mean_difference": 0.33, "mean_absolute_difference_as_percent_of_the_mean_size": 15.5, "mean_absolute_difference_in_changes_between_members_as_percent_of_their_mean_size": 32.8}, "RPBE against r²SCAN+rVV10": {"on_each_member's_sign": {"agree": 3, "disagree": 0}, "on_each_pair's_order": {"agree": 3, "disagree": 0}, "mean_difference": -0.03, "mean_absolute_difference_as_percent_of_the_mean_size": 3.9, "mean_absolute_difference_in_changes_between_members_as_percent_of_their_mean_size": 18.1}, "ωB97M-V on a cluster against r²SCAN+rVV10": {"on_each_member's_sign": {"agree": 3, "disagree": 0}, "on_each_pair's_order": {"agree": 3, "disagree": 0}, "mean_difference": 0.243, "mean_absolute_difference_as_percent_of_the_mean_size": 11.4, "mean_absolute_difference_in_changes_between_members_as_percent_of_their_mean_size": 41.4}}}, {"quantity": "the largest rise on the whole way from the reactants to the products, any desorption included, in eV", "methods_and_checks": ["Plane-wave PAW DFT on slabs in VASP 6.6.1, with no zero-point terms. A learned potential proposed the structures, r²SCAN+rVV10 converged them, and any other method is a single point on those. Where 17 saddles from the same search were set against experiments, mostly for small molecules on silicon and metals, r²SCAN+rVV10's energy from the gas was off by 0.38 eV on average (70% of their mean size), and too low in 16. Against seven measured activation energies of eliminations from silanes, halodisilanes and germanes in the gas, r²SCAN+rVV10 with zero-point terms was off by 0.18 eV on average (8%), and missed our mark on the changes between like reactions (0.28 eV off, or about 100% of their mean size). On those molecules ωB97M-V (7%) and CCSD(T) (5%) met our marks. The highest step of one atom's removal didn't predict the measured activation energies of eight whole etches of Si and SiO₂, and missed our mark. Three of those, all by halogens or their atoms, had a stage for which no path to a stable product was found, and the other five were off by 0.8 eV on average (about 80%). These checks, and any counts of repeated searches, are from calculations in our DFT code, another code. The quickest 26 of 28 steps that were searched afresh in both codes had the same sort of outcome, though in one a search found only a part of the path. Their r²SCAN+rVV10 barriers and other energies differed by a mean 0.018 eV (under 2%), and by at most 0.05 eV but for two reaction energies (0.13 and 0.28 eV), whose searches probably found different products. The other 2 weren't compared. RPBE has no dispersion term, so can put a state that dispersion binds, as it does a large adsorbed molecule, far too high. The methods' agreement is therefore also counted without it. A value “on a cluster” is a hybrid's on the slab, corrected to the named method on a cluster that is cut from it, and so isn't independent of that hybrid's."], "members": [{"member": "Cl₂", "note": "Its own record lists a doubt.", "r²SCAN+rVV10": 2.87, "CCSD(T) on a cluster": 3.44, "HSE06-D3(BJ)": 3.08, "rev-vdW-DF2": 2.62, "RPBE": 2.82, "ωB97M-V on a cluster": 3.42}, {"member": "HCl", "r²SCAN+rVV10": 1.81, "CCSD(T) on a cluster": 2.04, "HSE06-D3(BJ)": 1.81, "rev-vdW-DF2": 1.71, "RPBE": 1.85, "ωB97M-V on a cluster": 1.92}, {"member": "HF", "note": "Its own record lists a doubt.", "r²SCAN+rVV10": 1.71, "CCSD(T) on a cluster": 1.9, "HSE06-D3(BJ)": 1.77, "rev-vdW-DF2": 1.62, "RPBE": 1.75, "ωB97M-V on a cluster": 1.78}], "agreement": {"margin": 0.03, "all methods but CCSD(T) on a cluster and RPBE and ωB97M-V on a cluster": {"on_each_member's_sign": {"agree": 3, "disagree": 0}, "on_each_pair's_order": {"agree": 3, "disagree": 0}}, "all methods": {"on_each_member's_sign": {"agree": 3, "disagree": 0}, "on_each_pair's_order": {"agree": 3, "disagree": 0}}, "HSE06-D3(BJ) against r²SCAN+rVV10": {"on_each_member's_sign": {"agree": 3, "disagree": 0}, "on_each_pair's_order": {"agree": 3, "disagree": 0}, "mean_difference": 0.09, "mean_absolute_difference_as_percent_of_the_mean_size": 4.2, "mean_absolute_difference_in_changes_between_members_as_percent_of_their_mean_size": 18.1}, "rev-vdW-DF2 against r²SCAN+rVV10": {"on_each_member's_sign": {"agree": 3, "disagree": 0}, "on_each_pair's_order": {"agree": 3, "disagree": 0}, "mean_difference": -0.147, "mean_absolute_difference_as_percent_of_the_mean_size": 6.9, "mean_absolute_difference_in_changes_between_members_as_percent_of_their_mean_size": 13.8}, "CCSD(T) on a cluster against r²SCAN+rVV10": {"on_each_member's_sign": {"agree": 3, "disagree": 0}, "on_each_pair's_order": {"agree": 3, "disagree": 0}, "mean_difference": 0.33, "mean_absolute_difference_as_percent_of_the_mean_size": 15.5, "mean_absolute_difference_in_changes_between_members_as_percent_of_their_mean_size": 32.8}, "RPBE against r²SCAN+rVV10": {"on_each_member's_sign": {"agree": 3, "disagree": 0}, "on_each_pair's_order": {"agree": 3, "disagree": 0}, "mean_difference": 0.01, "mean_absolute_difference_as_percent_of_the_mean_size": 2.0, "mean_absolute_difference_in_changes_between_members_as_percent_of_their_mean_size": 7.8}, "ωB97M-V on a cluster against r²SCAN+rVV10": {"on_each_member's_sign": {"agree": 3, "disagree": 0}, "on_each_pair's_order": {"agree": 3, "disagree": 0}, "mean_difference": 0.243, "mean_absolute_difference_as_percent_of_the_mean_size": 11.4, "mean_absolute_difference_in_changes_between_members_as_percent_of_their_mean_size": 41.4}}}, {"quantity": "the saddle's energy from the gas, in eV", "methods_and_checks": ["Plane-wave PAW DFT on slabs in VASP 6.6.1, with no zero-point terms. A learned potential proposed the structures, r²SCAN+rVV10 converged them, and any other method is a single point on those. Where 17 saddles from the same search were set against experiments, mostly for small molecules on silicon and metals, r²SCAN+rVV10's energy from the gas was off by 0.38 eV on average (70% of their mean size), and too low in 16. Against seven measured activation energies of eliminations from silanes, halodisilanes and germanes in the gas, r²SCAN+rVV10 with zero-point terms was off by 0.18 eV on average (8%), and missed our mark on the changes between like reactions (0.28 eV off, or about 100% of their mean size). On those molecules ωB97M-V (7%) and CCSD(T) (5%) met our marks. The highest step of one atom's removal didn't predict the measured activation energies of eight whole etches of Si and SiO₂, and missed our mark. Three of those, all by halogens or their atoms, had a stage for which no path to a stable product was found, and the other five were off by 0.8 eV on average (about 80%). These checks, and any counts of repeated searches, are from calculations in our DFT code, another code. The quickest 26 of 28 steps that were searched afresh in both codes had the same sort of outcome, though in one a search found only a part of the path. Their r²SCAN+rVV10 barriers and other energies differed by a mean 0.018 eV (under 2%), and by at most 0.05 eV but for two reaction energies (0.13 and 0.28 eV), whose searches probably found different products. The other 2 weren't compared. RPBE has no dispersion term, so can put a state that dispersion binds, as it does a large adsorbed molecule, far too high. The methods' agreement is therefore also counted without it. A value “on a cluster” is a hybrid's on the slab, corrected to the named method on a cluster that is cut from it, and so isn't independent of that hybrid's."], "members": [{"member": "Cl₂", "note": "Its own record lists a doubt.", "r²SCAN+rVV10": 2.48, "CCSD(T) on a cluster": 3.09, "HSE06-D3(BJ)": 2.73, "rev-vdW-DF2": 2.27, "RPBE": 2.82, "ωB97M-V on a cluster": 3.08}, {"member": "HCl", "r²SCAN+rVV10": 1.37, "CCSD(T) on a cluster": 1.61, "HSE06-D3(BJ)": 1.38, "rev-vdW-DF2": 1.29, "RPBE": 1.75, "ωB97M-V on a cluster": 1.49}, {"member": "HF", "note": "Its own record lists a doubt.", "r²SCAN+rVV10": 1.0, "CCSD(T) on a cluster": 1.27, "HSE06-D3(BJ)": 1.13, "rev-vdW-DF2": 0.98, "RPBE": 1.38, "ωB97M-V on a cluster": 1.13}], "agreement": {"margin": 0.03, "all methods but CCSD(T) on a cluster and RPBE and ωB97M-V on a cluster": {"on_each_member's_sign": {"agree": 3, "disagree": 0}, "on_each_pair's_order": {"agree": 3, "disagree": 0}}, "all methods": {"on_each_member's_sign": {"agree": 3, "disagree": 0}, "on_each_pair's_order": {"agree": 3, "disagree": 0}}, "HSE06-D3(BJ) against r²SCAN+rVV10": {"on_each_member's_sign": {"agree": 3, "disagree": 0}, "on_each_pair's_order": {"agree": 3, "disagree": 0}, "mean_difference": 0.13, "mean_absolute_difference_as_percent_of_the_mean_size": 8.0, "mean_absolute_difference_in_changes_between_members_as_percent_of_their_mean_size": 16.2}, "rev-vdW-DF2 against r²SCAN+rVV10": {"on_each_member's_sign": {"agree": 3, "disagree": 0}, "on_each_pair's_order": {"agree": 3, "disagree": 0}, "mean_difference": -0.103, "mean_absolute_difference_as_percent_of_the_mean_size": 6.4, "mean_absolute_difference_in_changes_between_members_as_percent_of_their_mean_size": 12.8}, "CCSD(T) on a cluster against r²SCAN+rVV10": {"on_each_member's_sign": {"agree": 3, "disagree": 0}, "on_each_pair's_order": {"agree": 3, "disagree": 0}, "mean_difference": 0.373, "mean_absolute_difference_as_percent_of_the_mean_size": 23.1, "mean_absolute_difference_in_changes_between_members_as_percent_of_their_mean_size": 25.0}, "RPBE against r²SCAN+rVV10": {"on_each_member's_sign": {"agree": 3, "disagree": 0}, "on_each_pair's_order": {"agree": 3, "disagree": 0}, "mean_difference": 0.367, "mean_absolute_difference_as_percent_of_the_mean_size": 22.7, "mean_absolute_difference_in_changes_between_members_as_percent_of_their_mean_size": 2.7}, "ωB97M-V on a cluster against r²SCAN+rVV10": {"on_each_member's_sign": {"agree": 3, "disagree": 0}, "on_each_pair's_order": {"agree": 3, "disagree": 0}, "mean_difference": 0.283, "mean_absolute_difference_as_percent_of_the_mean_size": 17.5, "mean_absolute_difference_in_changes_between_members_as_percent_of_their_mean_size": 32.4}}}, {"quantity": "the adsorption energy, in eV", "methods_and_checks": ["Plane-wave PAW DFT on slabs in VASP 6.6.1, with no zero-point terms. A learned potential proposed the structures, r²SCAN+rVV10 converged them, and any other method is a single point on those. Where 17 saddles from the same search were set against experiments, mostly for small molecules on silicon and metals, r²SCAN+rVV10's energy from the gas was off by 0.38 eV on average (70% of their mean size), and too low in 16. Against seven measured activation energies of eliminations from silanes, halodisilanes and germanes in the gas, r²SCAN+rVV10 with zero-point terms was off by 0.18 eV on average (8%), and missed our mark on the changes between like reactions (0.28 eV off, or about 100% of their mean size). On those molecules ωB97M-V (7%) and CCSD(T) (5%) met our marks. The highest step of one atom's removal didn't predict the measured activation energies of eight whole etches of Si and SiO₂, and missed our mark. Three of those, all by halogens or their atoms, had a stage for which no path to a stable product was found, and the other five were off by 0.8 eV on average (about 80%). These checks, and any counts of repeated searches, are from calculations in our DFT code, another code. The quickest 26 of 28 steps that were searched afresh in both codes had the same sort of outcome, though in one a search found only a part of the path. Their r²SCAN+rVV10 barriers and other energies differed by a mean 0.018 eV (under 2%), and by at most 0.05 eV but for two reaction energies (0.13 and 0.28 eV), whose searches probably found different products. The other 2 weren't compared. RPBE has no dispersion term, so can put a state that dispersion binds, as it does a large adsorbed molecule, far too high. The methods' agreement is therefore also counted without it. A value “on a cluster” is a hybrid's on the slab, corrected to the named method on a cluster that is cut from it, and so isn't independent of that hybrid's."], "members": [{"member": "Cl₂", "note": "Its own record lists a doubt.", "r²SCAN+rVV10": -0.39, "CCSD(T) on a cluster": -0.35, "HSE06-D3(BJ)": -0.35, "rev-vdW-DF2": -0.36, "RPBE": 0.11, "ωB97M-V on a cluster": -0.34}, {"member": "HCl", "r²SCAN+rVV10": -0.44, "CCSD(T) on a cluster": -0.43, "HSE06-D3(BJ)": -0.44, "rev-vdW-DF2": -0.41, "RPBE": -0.1, "ωB97M-V on a cluster": -0.43}, {"member": "HF", "note": "Its own record lists a doubt.", "r²SCAN+rVV10": -0.7, "CCSD(T) on a cluster": -0.63, "HSE06-D3(BJ)": -0.64, "rev-vdW-DF2": -0.65, "RPBE": -0.37, "ωB97M-V on a cluster": -0.65}], "agreement": {"margin": 0.03, "all methods but CCSD(T) on a cluster and RPBE and ωB97M-V on a cluster": {"on_each_member's_sign": {"agree": 3, "disagree": 0}, "on_each_pair's_order": {"agree": 3, "disagree": 0}}, "all methods": {"on_each_member's_sign": {"agree": 2, "disagree": 1}, "on_each_pair's_order": {"agree": 3, "disagree": 0}}, "HSE06-D3(BJ) against r²SCAN+rVV10": {"on_each_member's_sign": {"agree": 3, "disagree": 0}, "on_each_pair's_order": {"agree": 3, "disagree": 0}, "mean_difference": 0.0333, "mean_absolute_difference_as_percent_of_the_mean_size": 6.5, "mean_absolute_difference_in_changes_between_members_as_percent_of_their_mean_size": 19.4}, "rev-vdW-DF2 against r²SCAN+rVV10": {"on_each_member's_sign": {"agree": 3, "disagree": 0}, "on_each_pair's_order": {"agree": 3, "disagree": 0}, "mean_difference": 0.0367, "mean_absolute_difference_as_percent_of_the_mean_size": 7.2, "mean_absolute_difference_in_changes_between_members_as_percent_of_their_mean_size": 6.5}, "CCSD(T) on a cluster against r²SCAN+rVV10": {"on_each_member's_sign": {"agree": 3, "disagree": 0}, "on_each_pair's_order": {"agree": 3, "disagree": 0}, "mean_difference": 0.04, "mean_absolute_difference_as_percent_of_the_mean_size": 7.8, "mean_absolute_difference_in_changes_between_members_as_percent_of_their_mean_size": 19.4}, "RPBE against r²SCAN+rVV10": {"on_each_member's_sign": {"agree": 2, "disagree": 1}, "on_each_pair's_order": {"agree": 3, "disagree": 0}, "mean_difference": 0.39, "mean_absolute_difference_as_percent_of_the_mean_size": 76.5, "mean_absolute_difference_in_changes_between_members_as_percent_of_their_mean_size": 54.8}, "ωB97M-V on a cluster against r²SCAN+rVV10": {"on_each_member's_sign": {"agree": 3, "disagree": 0}, "on_each_pair's_order": {"agree": 3, "disagree": 0}, "mean_difference": 0.0367, "mean_absolute_difference_as_percent_of_the_mean_size": 7.2, "mean_absolute_difference_in_changes_between_members_as_percent_of_their_mean_size": 12.9}}}, {"quantity": "the reaction energy, in eV", "methods_and_checks": ["Plane-wave PAW DFT on slabs in VASP 6.6.1, with no zero-point terms. A learned potential proposed the structures, r²SCAN+rVV10 converged them, and any other method is a single point on those. Where 17 saddles from the same search were set against experiments, mostly for small molecules on silicon and metals, r²SCAN+rVV10's energy from the gas was off by 0.38 eV on average (70% of their mean size), and too low in 16. Against seven measured activation energies of eliminations from silanes, halodisilanes and germanes in the gas, r²SCAN+rVV10 with zero-point terms was off by 0.18 eV on average (8%), and missed our mark on the changes between like reactions (0.28 eV off, or about 100% of their mean size). On those molecules ωB97M-V (7%) and CCSD(T) (5%) met our marks. The highest step of one atom's removal didn't predict the measured activation energies of eight whole etches of Si and SiO₂, and missed our mark. Three of those, all by halogens or their atoms, had a stage for which no path to a stable product was found, and the other five were off by 0.8 eV on average (about 80%). These checks, and any counts of repeated searches, are from calculations in our DFT code, another code. The quickest 26 of 28 steps that were searched afresh in both codes had the same sort of outcome, though in one a search found only a part of the path. Their r²SCAN+rVV10 barriers and other energies differed by a mean 0.018 eV (under 2%), and by at most 0.05 eV but for two reaction energies (0.13 and 0.28 eV), whose searches probably found different products. The other 2 weren't compared. RPBE has no dispersion term, so can put a state that dispersion binds, as it does a large adsorbed molecule, far too high. The methods' agreement is therefore also counted without it. A value “on a cluster” is a hybrid's on the slab, corrected to the named method on a cluster that is cut from it, and so isn't independent of that hybrid's."], "members": [{"member": "Cl₂", "note": "Its own record lists a doubt.", "r²SCAN+rVV10": 1.21, "CCSD(T) on a cluster": 1.35, "HSE06-D3(BJ)": 1.28, "rev-vdW-DF2": 1.18, "RPBE": 1.77, "ωB97M-V on a cluster": 1.29}, {"member": "HCl", "note": "It's to the lowest product found, which is at another bond or site than the path. The path's own is +0.70 eV in r²SCAN+rVV10.", "r²SCAN+rVV10": -0.01, "HSE06-D3(BJ)": -0.01, "rev-vdW-DF2": -0.03, "RPBE": 0.19}, {"member": "HF", "note": "Its own record lists a doubt. It's to the lowest product found, which is at another bond or site than the path. The path's own is -0.05 eV in r²SCAN+rVV10.", "r²SCAN+rVV10": -0.55, "HSE06-D3(BJ)": -0.43, "rev-vdW-DF2": -0.48, "RPBE": -0.45}], "agreement": {"margin": 0.03, "all methods but CCSD(T) on a cluster and RPBE and ωB97M-V on a cluster": {"on_each_member's_sign": {"agree": 2, "disagree": 0, "too_close_to_tell": 1}, "on_each_pair's_order": {"agree": 3, "disagree": 0}}, "all methods": {"on_each_member's_sign": {"agree": 2, "disagree": 0, "too_close_to_tell": 1}, "on_each_pair's_order": {"agree": 3, "disagree": 0}}, "HSE06-D3(BJ) against r²SCAN+rVV10": {"on_each_member's_sign": {"agree": 2, "disagree": 0, "too_close_to_tell": 1}, "on_each_pair's_order": {"agree": 3, "disagree": 0}, "mean_difference": 0.0633, "mean_absolute_difference_as_percent_of_the_mean_size": 10.7, "mean_absolute_difference_in_changes_between_members_as_percent_of_their_mean_size": 6.8}, "rev-vdW-DF2 against r²SCAN+rVV10": {"on_each_member's_sign": {"agree": 2, "disagree": 0, "too_close_to_tell": 1}, "on_each_pair's_order": {"agree": 3, "disagree": 0}, "mean_difference": 0.00667, "mean_absolute_difference_as_percent_of_the_mean_size": 6.8, "mean_absolute_difference_in_changes_between_members_as_percent_of_their_mean_size": 5.7}, "RPBE against r²SCAN+rVV10": {"on_each_member's_sign": {"agree": 2, "disagree": 0, "too_close_to_tell": 1}, "on_each_pair's_order": {"agree": 3, "disagree": 0}, "mean_difference": 0.287, "mean_absolute_difference_as_percent_of_the_mean_size": 48.6, "mean_absolute_difference_in_changes_between_members_as_percent_of_their_mean_size": 26.1}}}]}